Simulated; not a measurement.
{"formula": "HfNbIr2", "space_group": "P4/mmm", "property": "optical response and colour of a metal", "method": {"name": "r²SCAN", "program": "dft", "known_error": "In our tests on 21 metals, its reflectance near 633 nm missed the measured one by 4 percentage points in the median, but by 19 to 28 in copper, TiN and AuAl₂, and in an earlier test by 38 in VN."}, "notes": ["The spectrum is that of independent particles, without local fields or spin–orbit coupling. The free electrons' damping isn't calculated, but taken as 0.1 eV. The transitions between bands are smeared by 0.1 eV, and their lifetimes, which would smooth peaks and dips, are left out.", "A reflectance is a flat surface's at normal incidence, and the colour is that of its mirror reflection in daylight. They and ε are means over polarisations. The film is free-standing and has that mean ε, and the sunlight is AM1.5G. The sphere is far smaller than the wavelength, and a value for a range is a mean over photon energy. The dip is the lowest clear local minimum from 390 to 750 nm, and its place is only rough.", "The lowest plasmon is taken as the first energy at which ε₁ rises through zero with an ε₂ under 2, or under 5 if that zero is sharp. The strongest peak of energy loss can lie far higher. Over 8 eV ε₁ often grazes zero, so the plasmon can be many eV wide, and another zero could have counted. Its energy hasn't been tested against measurement."], "values": {"unscreened_plasma_energy_of_free_electrons_eV": 6.29, "least_unscreened_plasma_energy_over_polarisations_eV": 6.14, "polarisation_of_plasmon_and_onset": "none, as they are those of the mean ε", "lowest_plasmon_eV": 23.37, "interband_onset_eV": null, "reflectance_percent": {"450 nm": 57, "550 nm": 52, "633 nm": 49, "650 nm": 48}, "permittivity_at_633_nm": {"ε1": 10, "ε2": 21}, "dip_in_reflectance": {"wavelength_nm": 710, "reflectance_percent": 47}, "interband_ε2": {"0.5 eV": 49, "0.75 eV": 24, "1 eV": 19, "1.25 eV": 17, "1.5 eV": 14, "2 eV": 21, "3 eV": 24, "5 eV": 14}, "colour_CIELAB": {"L*": 77, "a*": -2, "b*": -4, "C*": 5}, "sunlight_absorbed_by_an_opaque_piece_percent": 40, "daylight_through_a_10_nm_film_percent": 17, "width_of_hyperbolic_range_eV": 0.0, "absorption_of_a_small_sphere_in_water_um2_per_um3": {"400 to 700 nm": 9.1, "700 to 1350 nm": 6.6}, "mean_interband_ε2_from_800_to_2500_nm": 22}, "structure": {"cell": {"a": 2.972, "c": 7.492}, "sites": [["Hf", "1a", 0, 0, 0], ["Nb", "1b", 0, 0, 0.5], ["Ir", "2h", 0.5, 0.5, 0.2498]], "relaxed_in": "r²SCAN", "starting_structure": "a calculated one from the Alexandria database"}, "ground_state": {"method": "r²SCAN", "program": "dft", "energy_above_hull_meV_per_atom": 94, "magnetic_order": "none"}, "notes_on_the_results": {"notes": ["The free electrons' plasma energy is 6.29 eV (6.4 across c and 6.1 along c). The mean ε₁ first rises through zero at 1.45 eV, but with an ε₂ of 16 that is too damped to count as a plasmon. The lowest zero that is sharp, or has little loss, is the plasmon at 23.37 eV.", "Up to 8 eV, the mean ε₂ of the transitions between bands has a local peak of 28 at 2.6 eV. It is already over 1 at 0.3 eV, the lowest energy that is looked at, so no onset is given. A clear window, in which it stays under 1 just above the plasmon, is looked for only where the plasmon lies under 5 eV.", "At 633 nm, by axis, ε is 12 + 26i across c and 6.9 + 12i along c. Depending on the polarisation, it reflects 53% across c and 40% along c, a contrast of 13 points.", "Between 0.5 and 5 eV, a small sphere of it in water absorbs with its most prominent peak at 1.59 eV, where its cross-section for each volume is 9.8 μm² per μm³ and ε is −3.4 + 9.7i for the polarisation that absorbs most. By 5 eV that cross-section has risen further, to 41. The sphere's plasmon needs ε₁ near −3.5 and a small ε₂.", "From 2.69 eV to 4.84 eV, ε₁ is negative for one polarisation and positive for another, and that is the widest of several such stretches. But to count as hyperbolic it has to be larger in size than ε₂ in both, and no such range is 0.05 eV wide. Within that stretch it comes nearest at 3.19 eV, where ε is −6.9 + 25i across c and 4.7 + 18i along c."]}, "run_times": {"this_property": ["r²SCAN single point with independent-particle optics (4 atoms, 800 k-points, 400-point k-mesh for the optics, 79 bands, k·p interpolation between the k-points): 61 s on 4 vCPUs (Intel Xeon)."]}}